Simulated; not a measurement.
{"formula": "Mg2Nb2O7", "space_group": "C2/m", "property": "lattice thermal conductivity", "of": {"temperature_K": 300}, "method": {"name": "harmonic phonons by finite displacements in r²SCAN", "program": "Our DFT code for the forces and phonopy 4.13 for the interpolation, with our own scripts for the force constants and sums", "known_error": "In our tests of r²SCAN, 11 of 136 crystals with a measured structure had an imaginary mode, and in 7 crystals whose lowest mode was at 20i to 73i cm⁻¹, VASP's lay within 9 cm⁻¹ of it."}, "notes": ["Wavevectors q are in the reciprocal axes of the conventional cell.", "The remaining notes are on the crystal's structure and ground state.", "In a wide-gap oxide of Ti, V, Nb, Ta, Mo or W, the gap in r²SCAN is typically 0 to 15% below the measured edge of absorption, by our tests."], "caution": "Some of these results are doubtful; see the notes after them.", "values": {"conductivity_W_per_m_K": null}, "structure": {"cell": {"a": 6.596, "b": 8.725, "c": 5.274, "beta": 102.08}, "sites": [["Mg", "4g", 0, 0.3156, 0], ["Nb", "4i", 0.2536, 0, 0.3903], ["O", "2c", 0, 0, 0.5], ["O", "4i", 0.4394, 0, 0.7283], ["O", "8j", 0.2218, 0.1759, 0.1985]], "relaxed_in": "r²SCAN", "starting_structure": "a calculated one from the Alexandria database"}, "ground_state": {"method": "r²SCAN", "program": "our DFT code", "energy_above_hull_meV_per_atom": 65, "magnetic_order": "none"}, "notes_on_the_results": {"notes": ["No conductivity was calculated, since the Boltzmann equation needs every phonon to be real.", "There are imaginary modes at 1 of the 6 wavevectors that were calculated. The lowest calculated mode is 48i cm⁻¹ at q = (0, 0, 1/2). It has 49% of its kinetic energy on O, 32% on Mg and 18% on Nb. Mg moves furthest. So the crystal would distort at 0 K, unless zero-point motion prevents it. Heat can make such a structure stable, which harmonic phonons can't show.", "The remaining notes are on the crystal's structure and ground state.", "Another structure of this formula, one built by analogy with a form of Mg₂V₂O₇, in space group P-1, lies 20 meV per atom below the crystal."]}, "run_times": {"this_property": ["Our DFT code, r²SCAN single point, 23 runs (11 atoms, 96 k-points): 12 to 18 s each on 4 vCPUs (AMD EPYC), summing to 5.7 min.", "Our DFT code, r²SCAN single point, 67 runs (22 atoms, 48 k-points): 6 to 15 s each on 16 vCPUs (AMD EPYC), summing to 12 min.", "Our DFT code, r²SCAN DFPT permittivity and Born charges with their ground state (11 atoms, 75 k-points, further k-points of its own for the field's response): 10 s on 16 vCPUs (AMD EPYC).", "phonopy, phonon spectrum and thermal properties from given force constants (11 atoms): 3 s on 4 vCPUs (AMD EPYC).", "phonopy, phonon density of states from given force constants (11 atoms): 2 s on 4 vCPUs (AMD EPYC).", "Together these used 3.5 vCPU-hours."]}}